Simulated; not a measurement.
{"series": "A molecule breaks one of a surface atom's bonds (the etchant: HF; the proton's relay: H₂O; the surface: amorphous Si₃N₄ with 4.3 F and 4.3 NH per nm²; the site: 1; the atom's end groups at first: F; the kind of bond: one to the solid; the earlier steps' gas: HF)", "what_changes": "the number of earlier steps on that atom", "about": "These values are gathered from the members' own records, and the series may have further members that aren't given here. A pair of members is compared in the methods that have both. The methods disagree on it if two put it in opposite orders, each by more than any stated margin, and it's otherwise too close to tell if one is within that margin. Signs are counted likewise. A percentage is null where the mean size is within the margin. Agreement between methods doesn't show that they're right.", "quantities": [{"quantity": "the barrier from the lowest earlier minimum on the surface to the saddle, in eV", "methods_and_checks": ["Plane-wave PAW DFT on slabs in VASP 6.6.1, with no zero-point terms. A learned potential proposed the structures, r²SCAN+rVV10 converged them, and any other method is a single point on those. Where 17 saddles from the same search were set against experiments, mostly for small molecules on silicon and metals, r²SCAN+rVV10's energy from the gas was off by 0.38 eV on average (70% of their mean size), and too low in 16. Against seven measured activation energies of eliminations from silanes, halodisilanes and germanes in the gas, r²SCAN+rVV10 with zero-point terms was off by 0.18 eV on average (8%), and missed our mark on the changes between like reactions (0.28 eV off, or about 100% of their mean size). On those molecules ωB97M-V (7%) and CCSD(T) (5%) met our marks. The highest step of one atom's removal didn't predict the measured activation energies of eight whole etches of Si and SiO₂, and missed our mark. Three of those, all by halogens or their atoms, had a stage for which no path to a stable product was found, and the other five were off by 0.8 eV on average (about 80%). These checks, and any counts of repeated searches, are from calculations in our DFT code, another code. The quickest 26 of 28 steps that were searched afresh in both codes had the same sort of outcome, though in one a search found only a part of the path. Their r²SCAN+rVV10 barriers and other energies differed by a mean 0.018 eV (under 2%), and by at most 0.05 eV but for two reaction energies (0.13 and 0.28 eV), whose searches probably found different products. The other 2 weren't compared. RPBE has no dispersion term, so can put a state that dispersion binds, as it does a large adsorbed molecule, far too high. The methods' agreement is therefore also counted without it."], "members": [{"member": "0, (*N)₃SiF, bond to *N (a back bond)", "note": "Its own record lists a doubt. A proton is held on the way by the surface's own N, so the surface helps this path as a base or a relay would. The relay gives its proton to a neighbouring NH, which delivers it after the bond has parted. ", "r²SCAN+rVV10": 0.97, "HSE06-D3(BJ)": 1.11, "rev-vdW-DF2": 1.01, "RPBE": 1.24}, {"member": "1, (*N)₂SiF₂, bond to *N (a back bond)", "note": "Only a part of the step has a saddle."}, {"member": "2, (*N)SiF₃, bond to *N (a back bond)", "note": "Its own record lists a doubt.", "r²SCAN+rVV10": 1.02, "HSE06-D3(BJ)": 1.13, "rev-vdW-DF2": 1.03, "RPBE": 1.44}], "agreement": {"margin": 0.03, "all methods but RPBE": {"on_each_member's_sign": {"agree": 2, "disagree": 0}, "on_each_pair's_order": {"agree": 0, "disagree": 0, "too_close_to_tell": 1}}, "all methods": {"on_each_member's_sign": {"agree": 2, "disagree": 0}, "on_each_pair's_order": {"agree": 0, "disagree": 0, "too_close_to_tell": 1}}, "HSE06-D3(BJ) against r²SCAN+rVV10": {"on_each_member's_sign": {"agree": 2, "disagree": 0}, "on_each_pair's_order": {"agree": 0, "disagree": 0, "too_close_to_tell": 1}, "mean_difference": 0.125, "mean_absolute_difference_as_percent_of_the_mean_size": 12.6, "mean_absolute_difference_in_changes_between_members_as_percent_of_their_mean_size": 60.0}, "rev-vdW-DF2 against r²SCAN+rVV10": {"on_each_member's_sign": {"agree": 2, "disagree": 0}, "on_each_pair's_order": {"agree": 0, "disagree": 0, "too_close_to_tell": 1}, "mean_difference": 0.025, "mean_absolute_difference_as_percent_of_the_mean_size": 2.5, "mean_absolute_difference_in_changes_between_members_as_percent_of_their_mean_size": 60.0}, "RPBE against r²SCAN+rVV10": {"on_each_member's_sign": {"agree": 2, "disagree": 0}, "on_each_pair's_order": {"agree": 1, "disagree": 0}, "mean_difference": 0.345, "mean_absolute_difference_as_percent_of_the_mean_size": 34.7, "mean_absolute_difference_in_changes_between_members_as_percent_of_their_mean_size": 300.0}}}, {"quantity": "the largest rise on the whole way from the reactants to the products, any desorption included, in eV", "methods_and_checks": ["Plane-wave PAW DFT on slabs in VASP 6.6.1, with no zero-point terms. A learned potential proposed the structures, r²SCAN+rVV10 converged them, and any other method is a single point on those. Where 17 saddles from the same search were set against experiments, mostly for small molecules on silicon and metals, r²SCAN+rVV10's energy from the gas was off by 0.38 eV on average (70% of their mean size), and too low in 16. Against seven measured activation energies of eliminations from silanes, halodisilanes and germanes in the gas, r²SCAN+rVV10 with zero-point terms was off by 0.18 eV on average (8%), and missed our mark on the changes between like reactions (0.28 eV off, or about 100% of their mean size). On those molecules ωB97M-V (7%) and CCSD(T) (5%) met our marks. The highest step of one atom's removal didn't predict the measured activation energies of eight whole etches of Si and SiO₂, and missed our mark. Three of those, all by halogens or their atoms, had a stage for which no path to a stable product was found, and the other five were off by 0.8 eV on average (about 80%). These checks, and any counts of repeated searches, are from calculations in our DFT code, another code. The quickest 26 of 28 steps that were searched afresh in both codes had the same sort of outcome, though in one a search found only a part of the path. Their r²SCAN+rVV10 barriers and other energies differed by a mean 0.018 eV (under 2%), and by at most 0.05 eV but for two reaction energies (0.13 and 0.28 eV), whose searches probably found different products. The other 2 weren't compared. RPBE has no dispersion term, so can put a state that dispersion binds, as it does a large adsorbed molecule, far too high. The methods' agreement is therefore also counted without it."], "members": [{"member": "0, (*N)₃SiF, bond to *N (a back bond)", "note": "Its own record lists a doubt. A proton is held on the way by the surface's own N, so the surface helps this path as a base or a relay would. The relay gives its proton to a neighbouring NH, which delivers it after the bond has parted. ", "r²SCAN+rVV10": 0.97, "HSE06-D3(BJ)": 1.11, "rev-vdW-DF2": 1.01, "RPBE": 1.24}, {"member": "1, (*N)₂SiF₂, bond to *N (a back bond)", "note": "Only a part of the step has a saddle."}, {"member": "2, (*N)SiF₃, bond to *N (a back bond)", "note": "Its own record lists a doubt. It includes the relay's own desorption.", "r²SCAN+rVV10": 1.31, "HSE06-D3(BJ)": 1.24, "rev-vdW-DF2": 1.14, "RPBE": 1.44}], "agreement": {"margin": 0.03, "all methods but RPBE": {"on_each_member's_sign": {"agree": 2, "disagree": 0}, "on_each_pair's_order": {"agree": 1, "disagree": 0}}, "all methods": {"on_each_member's_sign": {"agree": 2, "disagree": 0}, "on_each_pair's_order": {"agree": 1, "disagree": 0}}, "HSE06-D3(BJ) against r²SCAN+rVV10": {"on_each_member's_sign": {"agree": 2, "disagree": 0}, "on_each_pair's_order": {"agree": 1, "disagree": 0}, "mean_difference": 0.035, "mean_absolute_difference_as_percent_of_the_mean_size": 9.2, "mean_absolute_difference_in_changes_between_members_as_percent_of_their_mean_size": 61.8}, "rev-vdW-DF2 against r²SCAN+rVV10": {"on_each_member's_sign": {"agree": 2, "disagree": 0}, "on_each_pair's_order": {"agree": 1, "disagree": 0}, "mean_difference": -0.065, "mean_absolute_difference_as_percent_of_the_mean_size": 9.2, "mean_absolute_difference_in_changes_between_members_as_percent_of_their_mean_size": 61.8}, "RPBE against r²SCAN+rVV10": {"on_each_member's_sign": {"agree": 2, "disagree": 0}, "on_each_pair's_order": {"agree": 1, "disagree": 0}, "mean_difference": 0.2, "mean_absolute_difference_as_percent_of_the_mean_size": 17.5, "mean_absolute_difference_in_changes_between_members_as_percent_of_their_mean_size": 41.2}}}, {"quantity": "the saddle's energy from the gas, in eV", "methods_and_checks": ["Plane-wave PAW DFT on slabs in VASP 6.6.1, with no zero-point terms. A learned potential proposed the structures, r²SCAN+rVV10 converged them, and any other method is a single point on those. Where 17 saddles from the same search were set against experiments, mostly for small molecules on silicon and metals, r²SCAN+rVV10's energy from the gas was off by 0.38 eV on average (70% of their mean size), and too low in 16. Against seven measured activation energies of eliminations from silanes, halodisilanes and germanes in the gas, r²SCAN+rVV10 with zero-point terms was off by 0.18 eV on average (8%), and missed our mark on the changes between like reactions (0.28 eV off, or about 100% of their mean size). On those molecules ωB97M-V (7%) and CCSD(T) (5%) met our marks. The highest step of one atom's removal didn't predict the measured activation energies of eight whole etches of Si and SiO₂, and missed our mark. Three of those, all by halogens or their atoms, had a stage for which no path to a stable product was found, and the other five were off by 0.8 eV on average (about 80%). These checks, and any counts of repeated searches, are from calculations in our DFT code, another code. The quickest 26 of 28 steps that were searched afresh in both codes had the same sort of outcome, though in one a search found only a part of the path. Their r²SCAN+rVV10 barriers and other energies differed by a mean 0.018 eV (under 2%), and by at most 0.05 eV but for two reaction energies (0.13 and 0.28 eV), whose searches probably found different products. The other 2 weren't compared. RPBE has no dispersion term, so can put a state that dispersion binds, as it does a large adsorbed molecule, far too high. The methods' agreement is therefore also counted without it."], "members": [{"member": "0, (*N)₃SiF, bond to *N (a back bond)", "note": "Its own record lists a doubt. A proton is held on the way by the surface's own N, so the surface helps this path as a base or a relay would. The relay gives its proton to a neighbouring NH, which delivers it after the bond has parted. ", "r²SCAN+rVV10": -0.38, "HSE06-D3(BJ)": -0.16, "rev-vdW-DF2": -0.25, "RPBE": 0.54}, {"member": "1, (*N)₂SiF₂, bond to *N (a back bond)", "note": "Only a part of the step has a saddle."}, {"member": "2, (*N)SiF₃, bond to *N (a back bond)", "note": "Its own record lists a doubt.", "r²SCAN+rVV10": -0.18, "HSE06-D3(BJ)": 0.08, "rev-vdW-DF2": -0.04, "RPBE": 0.94}], "agreement": {"margin": 0.03, "all methods but RPBE": {"on_each_member's_sign": {"agree": 1, "disagree": 1}, "on_each_pair's_order": {"agree": 1, "disagree": 0}}, "all methods": {"on_each_member's_sign": {"agree": 0, "disagree": 2}, "on_each_pair's_order": {"agree": 1, "disagree": 0}}, "HSE06-D3(BJ) against r²SCAN+rVV10": {"on_each_member's_sign": {"agree": 1, "disagree": 1}, "on_each_pair's_order": {"agree": 1, "disagree": 0}, "mean_difference": 0.24, "mean_absolute_difference_as_percent_of_the_mean_size": 85.7, "mean_absolute_difference_in_changes_between_members_as_percent_of_their_mean_size": 20.0}, "rev-vdW-DF2 against r²SCAN+rVV10": {"on_each_member's_sign": {"agree": 2, "disagree": 0}, "on_each_pair's_order": {"agree": 1, "disagree": 0}, "mean_difference": 0.135, "mean_absolute_difference_as_percent_of_the_mean_size": 48.2, "mean_absolute_difference_in_changes_between_members_as_percent_of_their_mean_size": 5.0}, "RPBE against r²SCAN+rVV10": {"on_each_member's_sign": {"agree": 0, "disagree": 2}, "on_each_pair's_order": {"agree": 1, "disagree": 0}, "mean_difference": 1.02, "mean_absolute_difference_as_percent_of_the_mean_size": 364.3, "mean_absolute_difference_in_changes_between_members_as_percent_of_their_mean_size": 100.0}}}, {"quantity": "the adsorption energy, in eV", "methods_and_checks": ["Plane-wave PAW DFT on slabs in VASP 6.6.1, with no zero-point terms. A learned potential proposed the structures, r²SCAN+rVV10 converged them, and any other method is a single point on those. Where 17 saddles from the same search were set against experiments, mostly for small molecules on silicon and metals, r²SCAN+rVV10's energy from the gas was off by 0.38 eV on average (70% of their mean size), and too low in 16. Against seven measured activation energies of eliminations from silanes, halodisilanes and germanes in the gas, r²SCAN+rVV10 with zero-point terms was off by 0.18 eV on average (8%), and missed our mark on the changes between like reactions (0.28 eV off, or about 100% of their mean size). On those molecules ωB97M-V (7%) and CCSD(T) (5%) met our marks. The highest step of one atom's removal didn't predict the measured activation energies of eight whole etches of Si and SiO₂, and missed our mark. Three of those, all by halogens or their atoms, had a stage for which no path to a stable product was found, and the other five were off by 0.8 eV on average (about 80%). These checks, and any counts of repeated searches, are from calculations in our DFT code, another code. The quickest 26 of 28 steps that were searched afresh in both codes had the same sort of outcome, though in one a search found only a part of the path. Their r²SCAN+rVV10 barriers and other energies differed by a mean 0.018 eV (under 2%), and by at most 0.05 eV but for two reaction energies (0.13 and 0.28 eV), whose searches probably found different products. The other 2 weren't compared. RPBE has no dispersion term, so can put a state that dispersion binds, as it does a large adsorbed molecule, far too high. The methods' agreement is therefore also counted without it."], "members": [{"member": "0, (*N)₃SiF, bond to *N (a back bond)", "note": "Its own record lists a doubt.", "r²SCAN+rVV10": -1.34, "HSE06-D3(BJ)": -1.27, "rev-vdW-DF2": -1.26, "RPBE": -0.7}, {"member": "1, (*N)₂SiF₂, bond to *N (a back bond)", "note": "Its own record lists a doubt.", "r²SCAN+rVV10": -1.21, "HSE06-D3(BJ)": -1.1, "rev-vdW-DF2": -1.12, "RPBE": -0.51}, {"member": "2, (*N)SiF₃, bond to *N (a back bond)", "note": "Its own record lists a doubt.", "r²SCAN+rVV10": -1.2, "HSE06-D3(BJ)": -1.05, "rev-vdW-DF2": -1.08, "RPBE": -0.5}], "agreement": {"margin": 0.03, "all methods but RPBE": {"on_each_member's_sign": {"agree": 3, "disagree": 0}, "on_each_pair's_order": {"agree": 2, "disagree": 0, "too_close_to_tell": 1}}, "all methods": {"on_each_member's_sign": {"agree": 3, "disagree": 0}, "on_each_pair's_order": {"agree": 2, "disagree": 0, "too_close_to_tell": 1}}, "HSE06-D3(BJ) against r²SCAN+rVV10": {"on_each_member's_sign": {"agree": 3, "disagree": 0}, "on_each_pair's_order": {"agree": 2, "disagree": 0, "too_close_to_tell": 1}, "mean_difference": 0.11, "mean_absolute_difference_as_percent_of_the_mean_size": 8.8, "mean_absolute_difference_in_changes_between_members_as_percent_of_their_mean_size": 57.1}, "rev-vdW-DF2 against r²SCAN+rVV10": {"on_each_member's_sign": {"agree": 3, "disagree": 0}, "on_each_pair's_order": {"agree": 2, "disagree": 0, "too_close_to_tell": 1}, "mean_difference": 0.0967, "mean_absolute_difference_as_percent_of_the_mean_size": 7.7, "mean_absolute_difference_in_changes_between_members_as_percent_of_their_mean_size": 28.6}, "RPBE against r²SCAN+rVV10": {"on_each_member's_sign": {"agree": 3, "disagree": 0}, "on_each_pair's_order": {"agree": 2, "disagree": 0, "too_close_to_tell": 1}, "mean_difference": 0.68, "mean_absolute_difference_as_percent_of_the_mean_size": 54.4, "mean_absolute_difference_in_changes_between_members_as_percent_of_their_mean_size": 42.9}}}, {"quantity": "the reaction energy, in eV", "methods_and_checks": ["Plane-wave PAW DFT on slabs in VASP 6.6.1, with no zero-point terms. A learned potential proposed the structures, r²SCAN+rVV10 converged them, and any other method is a single point on those. Where 17 saddles from the same search were set against experiments, mostly for small molecules on silicon and metals, r²SCAN+rVV10's energy from the gas was off by 0.38 eV on average (70% of their mean size), and too low in 16. Against seven measured activation energies of eliminations from silanes, halodisilanes and germanes in the gas, r²SCAN+rVV10 with zero-point terms was off by 0.18 eV on average (8%), and missed our mark on the changes between like reactions (0.28 eV off, or about 100% of their mean size). On those molecules ωB97M-V (7%) and CCSD(T) (5%) met our marks. The highest step of one atom's removal didn't predict the measured activation energies of eight whole etches of Si and SiO₂, and missed our mark. Three of those, all by halogens or their atoms, had a stage for which no path to a stable product was found, and the other five were off by 0.8 eV on average (about 80%). These checks, and any counts of repeated searches, are from calculations in our DFT code, another code. The quickest 26 of 28 steps that were searched afresh in both codes had the same sort of outcome, though in one a search found only a part of the path. Their r²SCAN+rVV10 barriers and other energies differed by a mean 0.018 eV (under 2%), and by at most 0.05 eV but for two reaction energies (0.13 and 0.28 eV), whose searches probably found different products. The other 2 weren't compared. RPBE has no dispersion term, so can put a state that dispersion binds, as it does a large adsorbed molecule, far too high. The methods' agreement is therefore also counted without it."], "members": [{"member": "0, (*N)₃SiF, bond to *N (a back bond)", "note": "Its own record lists a doubt.", "r²SCAN+rVV10": -2.05, "HSE06-D3(BJ)": -1.9, "rev-vdW-DF2": -1.81, "RPBE": -1.57}, {"member": "1, (*N)₂SiF₂, bond to *N (a back bond)", "note": "Its own record lists a doubt. It's to the lowest product found, which is at another bond or site than the path. The path's own is -1.09 eV in r²SCAN+rVV10.", "r²SCAN+rVV10": -1.49, "HSE06-D3(BJ)": -1.37, "rev-vdW-DF2": -1.3, "RPBE": -1.19}, {"member": "2, (*N)SiF₃, bond to *N (a back bond)", "note": "Its own record lists a doubt.", "r²SCAN+rVV10": -0.42, "HSE06-D3(BJ)": -0.26, "rev-vdW-DF2": -0.39, "RPBE": -0.76}], "agreement": {"margin": 0.03, "all methods but RPBE": {"on_each_member's_sign": {"agree": 3, "disagree": 0}, "on_each_pair's_order": {"agree": 3, "disagree": 0}}, "all methods": {"on_each_member's_sign": {"agree": 3, "disagree": 0}, "on_each_pair's_order": {"agree": 3, "disagree": 0}}, "HSE06-D3(BJ) against r²SCAN+rVV10": {"on_each_member's_sign": {"agree": 3, "disagree": 0}, "on_each_pair's_order": {"agree": 3, "disagree": 0}, "mean_difference": 0.143, "mean_absolute_difference_as_percent_of_the_mean_size": 10.9, "mean_absolute_difference_in_changes_between_members_as_percent_of_their_mean_size": 2.5}, "rev-vdW-DF2 against r²SCAN+rVV10": {"on_each_member's_sign": {"agree": 3, "disagree": 0}, "on_each_pair's_order": {"agree": 3, "disagree": 0}, "mean_difference": 0.153, "mean_absolute_difference_as_percent_of_the_mean_size": 11.6, "mean_absolute_difference_in_changes_between_members_as_percent_of_their_mean_size": 12.9}, "RPBE against r²SCAN+rVV10": {"on_each_member's_sign": {"agree": 3, "disagree": 0}, "on_each_pair's_order": {"agree": 3, "disagree": 0}, "mean_difference": 0.147, "mean_absolute_difference_as_percent_of_the_mean_size": 28.3, "mean_absolute_difference_in_changes_between_members_as_percent_of_their_mean_size": 50.3}}}]}